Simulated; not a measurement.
{"formula": "MgTa2Ir3Sb3", "space_group": "Cc", "property": "point defect", "of": {"defect": "Ta vacancy", "site": ["Ta", "4a", 0.0048, 0.4168, 0.0051]}, "method": {"name": "HSE06 supercell at one k-point, with the atoms held where r²SCAN left them after a search in PBEsol, and corrected for its size", "program": "VASP 6.6.1, with our DFT code for the band gap and the permittivities, and pydefect 0.10.1 for the correction"}, "notes": ["This method has missed carriers that trap themselves on low-spin Co in its oxides, so it may miss one on Ir here, and a level near a band edge may in truth be deeper.", "Each charge's spin was chosen at a k-point that splits degenerate levels, and in PBEsol unless another came close there, so a higher one may be the true one."], "caution": "Some of these results are doubtful; see the notes after them.", "structure": {"cell": {"a": 7.608, "b": 13.17, "c": 7.614, "beta": 109.51}, "sites": [["Mg", "4a", 0, 0.0856, 0], ["Ta", "4a", 0.0027, 0.2517, 0.5052], ["Ta", "4a", 0.0048, 0.4168, 0.0051], ["Ir", "4a", 0.3644, 0.4065, 0.1145], ["Ir", "4a", 0.3721, 0.2402, 0.6373], ["Ir", "4a", 0.3969, 0.0833, 0.1368], ["Sb", "4a", 0.2417, 0.0774, 0.7565], ["Sb", "4a", 0.2508, 0.2468, 0.2578], ["Sb", "4a", 0.2662, 0.4198, 0.7488]], "relaxed_in": "r²SCAN", "starting_structure": "a calculated one from the Open Quantum Materials Database"}, "values": {"host_band_gap_eV": 1.52, "stable_charges": [0, -1, -2, -3], "further_charges_may_be_stable": true, "transition_levels": [{"charges": "0/-1", "above_valence_band_eV": null, "below_conduction_band_eV": null}, {"charges": "-1/-2", "above_valence_band_eV": 0.67, "below_conduction_band_eV": 0.85}, {"charges": "-2/-3", "above_valence_band_eV": 0.76, "below_conduction_band_eV": 0.76}]}, "ground_state": {"method": "r²SCAN", "program": "our DFT code", "energy_above_hull_meV_per_atom": 0, "magnetic_order": "none"}, "notes_on_the_results": {"notes": ["Charges from +3 to −3 were calculated, in a supercell of 54 atoms whose images lie 9.8 Å apart. There, at one mean-value k-point, away from Γ, VASP relaxed 18 defect structures with PBEsol, and then, with r²SCAN, the best at each charge that the defect held. A relaxation stops, often at its first step in the second functional, once it is predicted to gain under 4 meV more in the first or 8 meV in the second, and that gain is counted. One that runs out of steps may have up to 50 meV left. The size correction (after Kumagai and Oba) uses a static permittivity of 22 to 23 by axis. Of two sites it is on the one that is lowest at a charge of +1, by 0.06 eV in PBEsol. Its other charges were started only there, and on another site its levels may differ.", "VASP then ran HSE06 on five of the defect's structures and on the perfect cell, with the atoms held. Those are the states that were stable in r²SCAN or might become so, and the hybrid hasn't tested any other charge. The valence-band top is the perfect cell's highest level, moved by r²SCAN's step from its k-point to the true top, and the gap of 1.5 eV is HSE06's by our DFT code. These values leave out spin–orbit coupling, which narrows the ground state's gap by 0.10 eV.", "A carrier is widely spread in the hybrid. In so small a cell its exchange with itself and the size correction then make its level too deep, so that isn't settled. In our tests such acceptors came out 0.15 to 0.35 eV deeper than measured.", "A charge of +1 isn't counted, since its last carriers are probably the band's own, which only so small a cell holds near the defect.", "As the Fermi level rises through the gap, the defect's charge seems to go from +1 to 0, then −1, then −2, then −3. (+1/0) isn't settled, and came out 0.31 eV above the valence-band top and 1.21 eV below the conduction-band bottom. (0/−1) isn't settled, and came out 0.52 eV above the valence-band top and 1.00 eV below the conduction-band bottom. (−1/−2) lies 0.67 eV above the valence-band top and 0.85 eV below the conduction-band bottom. (−2/−3) lies 0.76 eV above the valence-band top and 0.76 eV below the conduction-band bottom.", "Counting from the valence-band top, the study from r²SCAN's energies, in the same gap, has (0/−1) at 0.35 eV; (−1/−3) at 0.69 eV. Not all of that study's levels are settled.", "At a charge of +1, its 4 nearest Ir (at first 2.58 to 2.65 Å away) move about 0.05 Å outwards, and its 4 nearest Sb (at first 3.08 to 3.13 Å away) move about 0.05 Å inwards. At a charge of 0, with one unpaired electron and 37% of the atoms' spin on one Ir, its 4 nearest Ir (at first 2.58 to 2.65 Å away) move about 0.1 Å outwards, and its 4 nearest Sb (at first 3.08 to 3.13 Å away) move about 0.05 Å inwards. At a charge of −1, its 4 nearest Ir (at first 2.58 to 2.65 Å away) move about 0.1 Å outwards, and its 4 nearest Sb (at first 3.08 to 3.13 Å away) move about 0.05 Å inwards. At a charge of −2, with three unpaired electrons and 50% of the atoms' spin on four Ir, its 4 nearest Ir (at first 2.58 to 2.65 Å away) move about 0.15 Å outwards, and its 4 nearest Sb (at first 3.08 to 3.13 Å away) move about 0.1 Å inwards. At a charge of −3, with two unpaired electrons and 42% of the atoms' spin on three Ir, its 4 nearest Ir (at first 2.58 to 2.65 Å away) move about 0.2 Å outwards, and its 4 nearest Sb (at first 3.08 to 3.13 Å away) move about 0.1 Å inwards.", "At a charge of +1, 0, −1, −2 and −3 a carrier has a wide orbital, which in so small a cell gains up to 0.12 eV too much by exchange with itself, so it may be bound that much less.", "The study in r²SCAN has these doubts, which the hybrid hasn't tested. A separate search, for the crystal's doping limits, found this defect lower, with a formation energy at the valence-band top of 5.70 eV at a charge of −4 and 6.93 eV at −5, though perhaps on another site. So a stable charge or a level may be missing or wrong here.", "The charge −2 is stable by only 0.04 eV, which is within this method's error, so it may not be stable at all.", "The remaining notes are on the crystal's structure and ground state.", "Without spin–orbit coupling, a narrow gap in r²SCAN of a compound of Sb, Te, Hg or Tl can be too wide as well as too narrow."], "on_the_method": {"known_error": "This sort of defect wasn't checked systematically, but donors' levels deeper than 0.1 eV were 0.3 eV from measured ones on average, and anion vacancies' 0.5 eV."}}, "run_times": {"this_property": ["Our DFT code, r²SCAN single point (18 atoms, 3×3×3 k-mesh): 22 s on 4 vCPUs (Intel Xeon).", "Our DFT code, HSE06 single point with band energies (18 atoms, 36 k-points, bands at 2 k-points): 4.2 min on 16 vCPUs (Intel Xeon).", "Our DFT code, r²SCAN single point with band energies (18 atoms, 63 k-points, bands at 4 k-points): 38 s on 4 vCPUs (Intel Xeon).", "Our DFT code, r²SCAN DFPT Γ-point phonons, permittivity and Born charges with their ground state (18 atoms, 4×4×4 k-mesh, further k-points of its own for the field's response): 5.5 min on 16 vCPUs (Intel Xeon).", "pydefect, finite-size charge corrections, 27 runs: 1 to 3 s each on 4 vCPUs, summing to 65 s.", "Its runs, timed or not, include those on the perfect crystal, and the semilocal search for the defect's structures."]}}